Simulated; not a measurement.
{"molecule": "Sn(OH)3", "what": "The cross section and rate for the ionisation of trihydroxotin by electrons, with its polarisability, in the gas", "formula": "H3O3Sn", "ligands": {"OH": "hydroxo"}, "about": "Each species is calculated as one molecule in vacuum, in its lowest form found. Molecules are chosen to fill series, and some have never been made.", "series": ["The ions of M(OH)3, in the gas", "The ions of Sn(OH)2X, in the gas", "The ions of SnX3, in the gas", "The ions of SnH₃₋ₙ(OH)ₙ, in the gas", "The ions of SnMe₃₋ₙ(OH)ₙ, in the gas", "The ions of SnF₃₋ₙ(OH)ₙ, in the gas", "The ions of SnCl₃₋ₙ(OH)ₙ, in the gas", "The ions of Sn(OH)ₙ, in the gas"], "method": {"structure": "The lowest form found of the neutral, a doublet, from starts that the learned potential OrbMol-v2 proposed. It was relaxed in ωB97X-D3(BJ), in PySCF.", "cross_section": "The binary-encounter-Bethe (BEB) model of Kim and Rudd (Phys. Rev. A 50, 3954), a formula with no fitted constant, on the binding and kinetic energies of Hartree–Fock orbitals from PySCF 2.15.1. Those are in def2-TZVP. The level with the largest share (94%) of the orbital that ωB97X-D3(BJ)'s ion lacks is moved to ωB97M-V's vertical ionisation energy, as is any that lies above that, and the others keep Hartree–Fock's energies, which are often too deep. The rates depend strongly on those levels, so they're rougher than the peak. It's the total over all the ions that a collision gives, but leaves out excitation followed by autoionisation. Orbitals of like energies are listed together. Atoms beyond Ne have that basis uncontracted, and SBKJC core potentials, after Huo and Kim (Chem. Phys. Lett. 319, 576). Ionisation from those cores is left out.", "on_G₀W₀'s_levels": "The same sum, on ωB97X-D3(BJ)'s orbitals in that basis, with their binding energies from PySCF's G₀W₀ (density-fitted, by analytic continuation), and with no level moved. Each estimates a band of the photoelectron spectrum, without spin–orbit coupling, though beyond about 20 eV a real band often breaks up into satellites. Levels that DFT puts deeper than 40 eV only keep DFT's energies, and are marked so. A level's make-up is Löwdin's, in the free atoms' orbitals. Each spin has levels of its own, which only roughly stand for the ion's multiplets.", "dipole_and_polarisability": "ωB97M-V without its VV10 term, in PySCF, with all electrons in x2c-TZVPPall and diffuse functions. The polarisability is the electronic part alone, from the dipole in small static fields."}, "checks_against_measurements": ["On 13 measured peak cross sections of main-group molecules (etchants, CO2 and halides of Si, Ga, Ge and Sn), BEB on Hartree–Fock's levels is off by a mean of 1.54 Å² (20.6%), and it misses the limits that were set beforehand (20% in values, 50% in their differences, and 85% of those with the right sign). Its mean signed error is -9.8%, and its largest is 3.71 Å². Its differences between related molecules are 38% off, and 10 of the 11 that are clearly not zero have the right sign. On those 13, BEB on G₀W₀'s levels is off by 22.7%, and misses the limits too. On 7 more (alcohols, oxides of nitrogen and C2H2), which are too few to judge, the two are off by 12.5% and 20.6%, or 16.1% and 19.5% with a rough value for SiMe4.", "The rates, and the cross sections away from the peak, aren't checked.", "On 240 measured photoelectron bands up to 20 eV, of 50 small closed-shell molecules with no metal (matched in order), G₀W₀ is off by a mean of 0.24 eV (1.6%) and at most 1.0 eV, which passes the limit of 3% that was set beforehand. On 58 measured first bands of closed shells, many with heavy atoms, G₀W₀ is off by a mean of 0.15 eV (1.3%) and at most 0.5 eV, which passes the limit of 3% that was set beforehand. Radicals' aren't checked.", "On 16 measured polarisabilities (of hydrides, halides, three metallocenes and OsO4), ωB97M-V is off by a mean of 0.31 Å³ (3.6%), which passes the limit of 6% that was set beforehand, as do its trends. It had no case like this one, so this counts as unchecked."], "vertical_ionisation_energy_eV": {"ωB97M-V": 9.1, "PBE0-D3(BJ)": 9.03, "r²SCAN-D4": 8.95, "B2GP-PLYP-D3(BJ)": 9.01, "CCSD(T)": 9.0}, "Hartree–Fock_orbitals_[binding_eV,kinetic_eV,electrons]": [[10.1, 31.2, 1, "moved to the ionisation energy"], [13.1, 56.2, 2], [13.4, 58.8, 4], [13.8, 52.0, 1], [14.5, 55.4, 3], [15.1, 54.9, 1], [15.6, 54.4, 1], [17.8, 50.1, 4], [19.0, 40.5, 1], [19.6, 38.4, 1], [35.3, 72.1, 5], [36.0, 70.3, 1], [559.3, 794.5, 6]], "BEB_cross_section_Å²": {"10 eV": 0.0753, "12 eV": 0.248, "15 eV": 0.76, "20 eV": 2.4, "30 eV": 5.1, "50 eV": 7.56, "70 eV": 8.34, "100 eV": 8.41, "200 eV": 7.05, "500 eV": 4.33, "1000 eV": 2.67}, "its_peak": {"eV": 87, "Å²": 8.47}, "BEB_rate_coefficient_for_Maxwellian_electrons_m³_per_s": {"kT = 2 eV": {"value": 1.5e-16, "with_the_methods'_highest_and_lowest_ionisation_energies": [1.5e-16, 1.6e-16]}, "kT = 3 eV": {"value": 1.2e-15, "with_the_methods'_highest_and_lowest_ionisation_energies": [1.2e-15, 1.3e-15]}, "kT = 5 eV": {"value": 8.8e-15, "with_the_methods'_highest_and_lowest_ionisation_energies": [8.8e-15, 9e-15]}, "kT = 10 eV": {"value": 5e-14, "with_the_methods'_highest_and_lowest_ionisation_energies": [5e-14, 5.1e-14]}}, "on_G₀W₀'s_levels": {"G₀W₀_levels_[binding_eV,kinetic_eV,electrons,make-up]": [[9.3, 38.1, 1, "41% O 2p, 30% Sn 5s"], [11.7, 60.9, 4, "99% O 2p"], [12.2, 56.6, 2, "91% O 2p"], [12.3, 50.0, 1, "84% O 2p"], [12.8, 55.1, 3, "89% O 2p"], [13.6, 56.9, 1, "77% O 2p"], [14.0, 55.3, 1, "72% O 2p"], [16.5, 51.4, 4, "72% O 2p"], [17.9, 38.2, 2, "62% O 2p, 28% Sn 5s"], [30.3, 72.7, 5, "75% O 2s"], [30.8, 69.7, 1, "72% O 2s"], [522.8, 793.9, 6, "100% O 1s", "DFT's"]], "BEB_cross_section_Å²": {"10 eV": 0.0491, "12 eV": 0.234, "15 eV": 1.28, "20 eV": 3.32, "30 eV": 6.3, "50 eV": 9.0, "70 eV": 9.77, "100 eV": 9.75, "200 eV": 8.07, "500 eV": 4.9, "1000 eV": 3.01}, "its_peak": {"eV": 82, "Å²": 9.86}, "BEB_rate_coefficient_for_Maxwellian_electrons_m³_per_s": {"kT = 2 eV": 2e-16, "kT = 3 eV": 1.7e-15, "kT = 5 eV": 1.2e-14, "kT = 10 eV": 6.4e-14}, "agreement": "Its first level, at 9.29 eV, is 2% above ωB97M-V's vertical ionisation energy. Its peak is 16% above that on Hartree–Fock's levels, and its rate at kT = 3 eV is 37% above theirs."}, "in_ωB97M-V": {"dipole_moment_D": 1.13, "mean_polarisability_Å³": 8.16}, "atoms_in_ωB97X-D3(BJ)_Å": "Sn 0.000 0.000 0.000; O 0.017 1.349 -1.433; H 0.676 2.038 -1.294; O 0.616 0.927 1.624; H 0.122 0.675 2.411; O -1.895 -0.433 0.311; H -2.441 -0.318 -0.474", "run_times": ["ωB97X-D3(BJ) relaxations of a neutral species, with its vibrations, and its single points in four functionals and with spin–orbit coupling, and its ions at that structure, its Hartree–Fock orbitals and its dipole in small fields, in PySCF (7 atoms): 372 s on 4 vCPUs (Intel Xeon).", "ωB97X-D3(BJ) single points of a neutral and its cation, with the neutral's Hartree–Fock orbitals and G0W0 levels, in PySCF (7 atoms): 56 s on 4 vCPUs (Intel Xeon)."]}